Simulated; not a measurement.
{"material": "amorphous SiO₂/largely crystalline HfO₂ with an oxide layer of 50% Ge and 50% Pm", "family": "dipole layers between amorphous silica and largely crystalline hafnia", "design": {"dopant": "Pm", "codopant": "Ge", "share": 50}, "added_cations_1e14_per_cm2": {"Ge": 3.63, "Pm": 3.63}, "method": "Learned potentials made this structure. NEP89 quenched the two films, and PET-MAD relaxed them, and then, with every mass set to 25 u, melted the middle of the stack at 5000 K, held it at 3200 K for 4.5 ps, cooled it to 1400 K in 9 ps and then to 100 K, and relaxed it. r²SCAN in our DFT code at 500 eV (PAW, Γ point, dipole correction) then relaxed it for up to 12 steps, towards 0.12 eV/Å. Atoms tagged 0 stayed where the potentials put them, and those tagged 2 moved as one body. The undoped stacks' and crystalline oxides' values were calculated beforehand in our DFT code, with the same PAW files. A threshold shift is the vacuum step of a blank, which is the same stack with a layer of HfO₂, less this stack's. The learned potential is poor for open 4f shells, so it melted La in place of Pm, and only the DFT relaxation tells the two apart. There Pm is trivalent, with its 4f electrons held in the core, so their levels are left out of the gap.", "check_against_measurements": "This method missed its check: for six elements, differences between mean shifts were 0.32 V off, where 0.25 was allowed and predicting no change gives 0.44. That supports a large change's direction, and not its size. The other quantities are unchecked. No measured shift was compared for Ge. No measured shift was compared for Pm.", "limits": "There is no silicon channel, gate metal or fixed charge, and the layer was put at the interface by hand. The potentials have no explicit long-range electrostatics. PET-MAD's energies favour large dipoles more than r²SCAN's do, so it probably exaggerates differences between layers. The slab's free faces can set its gap. The melt's height is fixed by an assumed volume for each oxide, which the added thickness mostly repeats.", "note": "This is one small glass. Its step scatters from glass to glass by 0.6 to 1.2 V, depending on the layer, so only the mean of many is a prediction. A state's shares are as our DFT code divides it among the atoms, and another division would give other shares.", "caution": "Some of these results are doubtful; see the notes after them.", "zero_of_the_shifts": "The blank only adds HfO₂ to HfO₂, which should shift nothing, yet its vacuum step lies 0.26 ± 0.05 V from that of the stack with no layer, for an unknown cause. So the zero of these shifts is unsure by about that much, and those from the blank were mostly more negative than the measured ones. This layer's mean shift is negative from the blank and positive from the stack with no layer, so the calculation doesn't show which way it moves a threshold.", "threshold_shift_of_all_cells_V": {"mean": -0.233, "standard_error": 0.072, "cells": 126, "mean_from_the_stack_with_no_layer": 0.036}, "r2SCAN": {"vacuum_step_hafnia_less_silica_eV": -1.622, "slab_gap_eV": 4.104, "highest_filled_state_shares": {"O": 0.94, "Si": 0.02, "Hf": 0.01, "Pm": 0.03, "Ge": 0.0}, "lowest_empty_state_shares": {"O": 0.39, "Si": 0.0, "Hf": 0.61, "Pm": 0.0, "Ge": 0.0}, "threshold_shift_V": -0.001, "largest_force_left_eV_per_angstrom": 0.06, "dopants": {"Ge": {"effective_coordination_number": 4.19, "oxygen_bond_angstrom": 1.786, "share_of_its_oxygens_on_Si": 0.33, "share_of_its_oxygens_on_Hf": 0.33}, "Pm": {"effective_coordination_number": 4.57, "oxygen_bond_angstrom": 2.314, "share_of_its_oxygens_on_Si": 0.62, "share_of_its_oxygens_on_Hf": 0.25}}, "Si_O_Si_bridges": 42, "oxygens_on_one_Si": 12, "O_O_bonds": 0}, "structure_from_the_learned_potentials": {"cell_angstrom": [10.5, 10.5, 29.0], "elements": "O Si O Si O O O Si Si Si Si O O O O O O O Si O O O O O O O O Si Si O O O Si Si Si Si O O O O O Si O Si Si O O Si O O O Si Si Si O O Si O O O O O O O O O O Si Si O O Si O O O O Hf O Hf O Hf O O O O O O O Hf O O O O Hf O Hf Hf Hf Hf Hf O O O O O O O O Hf Hf O O O O O O O O Hf Hf O O Hf O Hf O O Hf O Hf O Hf O O Hf O Hf O Hf Hf O Hf O O Pm Pm O O Ge O O O O O O Ge Ge O O Pm O O Ge O Pm O", "tags": "1110001101110111100011001101110100101100111100011110000000010000010000011221121111111212211212212211222212111121112221121222222221121121221211221111111111111111111111", "positions_angstrom": [[0.236, 5.52, 13.389], [4.528, 0.122, 12.659], [6.799, 2.388, 10.039], [8.991, 2.382, 6.272], [5.299, 9.043, 7.172], [9.316, 6.219, 5.187], [8.317, 9.026, 16.084], [0.702, 9.222, 10.924], [4.609, 7.704, 7.755], [0.571, 4.846, 10.174], [1.789, 1.182, 12.021], [1.899, 9.655, 9.87], [9.418, 9.768, 7.534], [0.677, 8.113, 12.151], [7.41, 5.578, 10.111], [1.58, 5.967, 10.862], [3.981, 5.217, 9.781], [3.86, 3.095, 8.06], [1.38, 1.75, 6.632], [6.755, 5.609, 5.179], [7.681, 10.41, 13.995], [4.694, 7.864, 9.346], [10.026, 8.776, 5.186], [5.055, 3.831, 5.92], [6.477, 7.697, 11.307], [1.296, 2.432, 12.85], [8.08, 2.36, 7.626], [3.146, 5.711, 11.22], [7.4, 6.383, 11.599], [3.518, 4.531, 12.202], [10.437, 7.407, 7.384], [0.318, 9.734, 16.261], [5.292, 5.45, 5.853], [2.692, 6.386, 6.204], [2.492, 0.596, 9.275], [8.342, 5.941, 8.812], [4.772, 9.588, 11.427], [9.885, 5.57, 9.333], [0.071, 2.704, 6.545], [8.96, 0.892, 5.568], [1.705, 4.036, 9.317], [10.235, 7.031, 12.977], [10.294, 3.94, 11.27], [9.84, 8.498, 15.965], [9.948, 10.167, 6.036], [8.339, 5.241, 7.372], [8.464, 3.611, 5.354], [7.608, 1.506, 8.923], [8.782, 0.812, 9.763], [5.472, 1.398, 12.418], [6.727, 5.331, 12.6], [4.161, 2.634, 6.538], [5.199, 0.071, 7.687], [8.218, 5.172, 5.752], [0.951, 0.298, 6.033], [2.693, 2.35, 5.866], [10.4, 7.28, 5.753], [2.547, 5.174, 7.297], [3.906, 0.121, 8.665], [10.089, 8.694, 9.889], [8.208, 7.57, 8.653], [5.4, 6.366, 7.22], [3.919, 6.022, 5.169], [6.625, 0.3, 8.394], [1.715, 1.569, 8.195], [2.555, 1.529, 10.612], [4.995, 1.237, 6.56], [9.597, 8.398, 8.384], [3.162, 4.442, 8.624], [3.12, 7.67, 7.098], [1.366, 6.71, 5.352], [4.948, 8.061, 10.925], [7.884, 5.001, 18.72], [1.873, 9.747, 23.826], [1.874, 6.249, 23.831], [2.953, 6.042, 19.604], [4.21, 4.544, 19.763], [1.871, 2.746, 23.827], [6.484, 9.728, 18.462], [6.321, 6.567, 16.646], [4.103, 1.122, 19.672], [5.275, 4.071, 17.988], [10.445, 6.214, 20.111], [5.591, 6.049, 20.172], [4.917, 9.851, 14.073], [4.278, 4.499, 21.817], [8.232, 5.284, 15.112], [9.528, 4.504, 21.816], [3.024, 7.998, 23.402], [5.504, 2.756, 20.2], [10.419, 9.749, 20.05], [9.531, 7.997, 21.817], [8.847, 6.926, 12.132], [3.02, 0.997, 23.399], [6.799, 1.0, 22.014], [4.452, 3.573, 16.213], [0.438, 9.747, 22.297], [5.689, 6.248, 22.301], [3.486, 7.954, 19.728], [10.092, 7.92, 19.22], [9.524, 1.003, 21.814], [1.553, 4.499, 22.012], [9.564, 9.751, 23.765], [9.562, 2.751, 23.767], [0.342, 1.204, 18.043], [9.566, 6.249, 23.773], [2.874, 1.301, 17.928], [7.434, 2.624, 16.612], [1.771, 10.082, 17.75], [9.514, 4.402, 19.679], [6.803, 4.5, 22.011], [10.435, 3.279, 14.844], [0.33, 2.755, 20.153], [2.628, 3.91, 16.858], [4.274, 0.998, 21.817], [7.125, 6.248, 23.83], [4.315, 9.75, 23.775], [5.588, 10.023, 20.197], [6.843, 2.628, 18.472], [8.27, 0.999, 23.399], [2.94, 9.946, 19.637], [4.315, 6.246, 23.77], [8.274, 7.998, 23.401], [1.558, 7.998, 22.011], [3.02, 4.496, 23.401], [7.122, 2.751, 23.828], [6.805, 7.997, 22.013], [5.685, 2.75, 22.301], [7.124, 9.747, 23.828], [9.594, 1.083, 19.679], [2.948, 2.952, 19.793], [5.686, 9.748, 22.302], [7.893, 8.147, 18.926], [0.504, 0.148, 11.746], [0.435, 2.749, 22.298], [0.023, 4.144, 17.967], [8.272, 4.499, 23.4], [1.549, 0.998, 22.01], [1.598, 2.861, 18.294], [0.437, 6.25, 22.301], [8.023, 0.542, 18.553], [6.67, 6.569, 18.522], [4.28, 8.004, 21.82], [4.312, 2.748, 23.769], [7.925, 0.834, 11.787], [10.307, 5.302, 15.86], [1.571, 8.194, 18.63], [8.88, 2.46, 13.056], [4.448, 0.017, 15.668], [5.497, 1.08, 18.184], [3.836, 7.121, 11.638], [2.94, 0.402, 12.87], [5.074, 8.084, 18.543], [5.284, 4.788, 14.926], [6.608, 7.574, 14.208], [6.647, 5.939, 15.008], [10.37, 3.499, 13.012], [8.321, 2.715, 19.832], [10.088, 7.692, 14.533], [5.514, 3.62, 11.582], [9.972, 7.412, 17.195], [3.138, 9.666, 16.366], [6.954, 9.124, 14.921], [5.96, 9.775, 16.332], [8.949, 1.564, 15.421], [4.467, 1.733, 15.507]]}, "structure_after_r2SCAN": {"cell_angstrom": [10.5, 10.5, 29.0], "elements": "O Si O Si O O O Si Si Si Si O O O O O O O Si O O O O O O O O Si Si O O O Si Si Si Si O O O O O Si O Si Si O O Si O O O Si Si Si O O Si O O O O O O O O O O Si Si O O Si O O O O Hf O Hf O Hf O O O O O O O Hf O O O O Hf O Hf Hf Hf Hf Hf O O O O O O O O Hf Hf O O O O O O O O Hf Hf O O Hf O Hf O O Hf O Hf O Hf O O Hf O Hf O Hf Hf O Hf O O Pm Pm O O Ge O O O O O O Ge Ge O O Pm O O Ge O Pm O", "tags": "1110001101110111100011001101110100101100111100011110000000010000010000011221121111111212211212212211222212111121112221121222222221121121221211221111111111111111111111", "positions_angstrom": [[0.268, 5.583, 13.329], [4.583, 0.231, 12.5], [6.832, 2.457, 10.012], [8.991, 2.382, 6.272], [5.299, 9.043, 7.172], [9.316, 6.219, 5.187], [8.262, 9.062, 15.907], [0.704, 9.28, 10.892], [4.609, 7.704, 7.755], [0.594, 4.872, 10.156], [1.834, 1.23, 11.997], [1.902, 9.684, 9.847], [9.418, 9.768, 7.534], [0.711, 8.149, 12.088], [7.386, 5.563, 10.084], [1.621, 5.997, 10.824], [4.015, 5.205, 9.769], [3.86, 3.095, 8.06], [1.38, 1.75, 6.632], [6.755, 5.609, 5.179], [7.833, 10.527, 13.83], [4.63, 7.849, 9.336], [10.026, 8.776, 5.186], [5.055, 3.831, 5.92], [6.503, 7.76, 11.176], [1.388, 2.485, 12.844], [8.08, 2.36, 7.626], [3.177, 5.725, 11.208], [7.401, 6.454, 11.518], [3.545, 4.509, 12.145], [10.437, 7.407, 7.384], [0.228, 9.896, 16.046], [5.292, 5.45, 5.853], [2.692, 6.386, 6.204], [2.501, 0.612, 9.263], [8.342, 5.941, 8.812], [4.766, 9.64, 11.319], [9.885, 5.586, 9.34], [0.071, 2.704, 6.545], [8.96, 0.892, 5.568], [1.712, 4.042, 9.307], [10.248, 7.074, 12.873], [10.352, 3.973, 11.268], [9.803, 8.598, 15.784], [9.948, 10.167, 6.036], [8.339, 5.241, 7.372], [8.464, 3.611, 5.354], [7.61, 1.503, 8.923], [8.767, 0.819, 9.795], [5.504, 1.524, 12.229], [6.674, 5.435, 12.523], [4.161, 2.634, 6.538], [5.199, 0.071, 7.687], [8.218, 5.172, 5.752], [0.951, 0.298, 6.033], [2.693, 2.35, 5.866], [10.4, 7.28, 5.753], [2.547, 5.174, 7.297], [3.906, 0.121, 8.665], [10.097, 8.72, 9.874], [8.208, 7.57, 8.653], [5.4, 6.366, 7.22], [3.919, 6.022, 5.169], [6.625, 0.3, 8.394], [1.715, 1.569, 8.195], [2.583, 1.563, 10.582], [4.995, 1.237, 6.56], [9.597, 8.398, 8.384], [3.162, 4.442, 8.624], [3.12, 7.67, 7.098], [1.366, 6.71, 5.352], [4.95, 8.094, 10.888], [7.974, 5.227, 18.322], [1.966, 9.996, 23.48], [1.967, 6.498, 23.485], [3.072, 6.289, 19.284], [4.314, 4.776, 19.406], [1.964, 2.996, 23.481], [6.583, 9.937, 18.168], [6.295, 6.753, 16.327], [4.187, 1.381, 19.329], [5.339, 4.226, 17.608], [10.534, 6.444, 19.81], [5.732, 6.233, 19.825], [5.061, 10.0, 13.902], [4.371, 4.748, 21.471], [8.155, 5.443, 14.85], [9.621, 4.754, 21.47], [3.117, 8.247, 23.056], [5.589, 2.999, 19.868], [10.544, 10.022, 19.71], [9.624, 8.246, 21.472], [8.869, 6.95, 12.016], [3.114, 1.246, 23.053], [6.892, 1.249, 21.668], [4.393, 3.776, 15.892], [0.531, 9.996, 21.951], [5.782, 6.498, 21.955], [3.556, 8.203, 19.388], [10.156, 8.153, 18.969], [9.618, 1.253, 21.468], [1.646, 4.748, 21.666], [9.657, 10.0, 23.419], [9.655, 3.0, 23.421], [0.355, 1.482, 17.643], [9.659, 6.498, 23.427], [2.91, 1.543, 17.608], [7.737, 2.739, 16.355], [1.794, 10.32, 17.47], [9.563, 4.652, 19.35], [6.896, 4.749, 21.665], [10.545, 3.394, 14.838], [0.411, 3.0, 19.813], [2.636, 4.201, 16.583], [4.367, 1.248, 21.471], [7.218, 6.498, 23.484], [4.408, 9.999, 23.429], [5.663, 10.275, 19.876], [6.94, 2.85, 18.101], [8.363, 1.248, 23.053], [3.014, 10.2, 19.296], [4.408, 6.495, 23.424], [8.367, 8.247, 23.055], [1.651, 8.247, 21.665], [3.114, 4.746, 23.055], [7.215, 3.0, 23.482], [6.898, 8.246, 21.667], [5.778, 2.999, 21.955], [7.217, 9.996, 23.482], [9.67, 1.334, 19.34], [3.032, 3.206, 19.453], [5.779, 9.997, 21.956], [7.982, 8.358, 18.66], [0.55, 0.198, 11.738], [0.528, 2.998, 21.952], [0.105, 4.436, 17.688], [8.365, 4.748, 23.054], [1.642, 1.247, 21.664], [1.648, 3.117, 17.971], [0.53, 6.499, 21.955], [8.117, 0.722, 18.273], [6.76, 6.801, 18.17], [4.373, 8.253, 21.474], [4.405, 2.997, 23.423], [7.92, 1.11, 11.782], [10.122, 5.442, 15.672], [1.632, 8.43, 18.33], [9.016, 2.521, 13.065], [4.494, 0.227, 15.455], [5.571, 1.308, 17.848], [3.896, 7.119, 11.646], [3.011, 0.468, 12.83], [5.168, 8.306, 18.256], [5.196, 5.001, 14.64], [6.608, 7.758, 13.92], [6.586, 6.108, 14.673], [10.486, 3.58, 13.012], [8.398, 2.955, 19.49], [10.062, 7.755, 14.395], [5.53, 3.735, 11.449], [10.01, 7.515, 16.992], [3.14, 9.882, 16.08], [6.948, 9.286, 14.684], [5.998, 9.984, 16.111], [9.209, 1.564, 15.279], [4.512, 1.926, 15.197]]}, "notes_on_the_results": {"known_limit": "Where our DFT code holds a lanthanide's 4f shell in the core, it uses pslibrary's PAW files with an added f projector. That projector was set by agreement with VASP, so a repeat in VASP isn't wholly independent. "}, "run_times": ["melt and quench of 2 cells with the learned potential PET-MAD, 64 runs (166 atoms): 2,229 to 7,440 s each on 4 vCPUs (AMD EPYC, Intel Xeon).", "r²SCAN relaxation in our DFT code, 127 runs (166 atoms): 146 to 2,264 s each on 16 vCPUs (AMD EPYC, Intel Xeon).", "HSE06 single point in our DFT code, 4 runs (166 atoms): 524 to 1,050 s each on 16 vCPUs (AMD EPYC, Intel Xeon)."]}